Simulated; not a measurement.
{"formula": "Cu2ZnGeTe2S2", "space_group": "C2", "property": "Seebeck coefficient against doping and temperature", "of": {"carriers": "holes"}, "method": {"name": "Boltzmann equation at a constant relaxation time, on r²SCAN's bands with spin–orbit coupling", "program": "The DFT code and BoltzTraP2 26.3.1", "known_error": "In our tests on 18 doped crystals with gaps under 1 eV in r²SCAN, it missed 76 measured coefficients by 24 μV/K in the median, and nine in ten by under 100."}, "notes": ["BoltzTraP2 interpolated the bands from 566 k-points that symmetry leaves distinct, and misses further points near the edges by about 2 meV.", "The undoped values hang on the gap, and the coefficient above all on the assumption that electrons and holes have the same relaxation time. At 300 K they hold only for a perfect crystal, since a real one's defects can outnumber so few carriers.", "Each mass is that of one parabolic band with as many holes and the same conductivity or Seebeck coefficient. Those are of the holes alone, and count the undoped crystal's own among them.", "The values without an axis are for grains of all orientations side by side. In so low a symmetry the axes are the conductivity's principal ones, which are found anew at each doping and temperature.", "While one sign of carrier conducts, the coefficient depends on how the relaxation time changes with energy, and not on its length. The second set of values has scattering in proportion to the density of states, which in doped crystals missed measurements by more, nearly always falling short, and sometimes had the wrong sign.", "Doping only moves the Fermi level in the static crystal's bands, which is crude at 10²¹ per cm³. Phonon drag and polarons are left out, and whether the crystal can be so doped or so heated isn't calculated.", "The remaining notes are on the crystal's structure and ground state.", "r²SCAN puts Cu's and Ag's filled d levels too high, so such a compound's gap is typically 0.6 to 1.1 eV too narrow, and can close."], "caution": "Some of these results are doubtful; see the notes after them.", "values": {"net_doping_per_cm3": [1e+18, 1e+19, 1e+20, 1e+21], "seebeck_coefficient_microvolt_per_K": {"300 K": [507, 316, 152, 66], "600 K": [-65, 375, 256, 121], "900 K": [-102, 22, 300, 161]}, "seebeck_coefficient_with_scattering_by_density_of_states_microvolt_per_K": {"300 K": [392, 219, 85, 10], "600 K": [-273, 61, 153, 38], "900 K": [-197, -189, 96, 69]}, "seebeck_coefficient_by_axis_microvolt_per_K": {"best conducting": {"300 K": [502, 313, 154, 68], "600 K": [-62, 378, 260, 124], "900 K": [-129, 24, 304, 164]}, "second": {"300 K": [503, 312, 151, 69], "600 K": [-110, 382, 256, 128], "900 K": [-101, -8, 306, 170]}, "third": {"300 K": [518, 324, 151, 60], "600 K": [-14, 365, 253, 110], "900 K": [-67, 55, 289, 148]}}, "conductivity_over_relaxation_time_1e18_per_ohm_m_s": {"300 K": [0.036, 0.35, 3.4, 30], "600 K": [0.18, 0.36, 3.2, 28], "900 K": [1.1, 1.1, 3.0, 26]}, "conductivity_over_relaxation_time_by_axis_1e18_per_ohm_m_s": {"best conducting": {"300 K": [0.039, 0.38, 3.6, 32], "600 K": [0.19, 0.38, 3.4, 31], "900 K": [1.2, 1.1, 3.3, 29]}, "second": {"300 K": [0.037, 0.36, 3.5, 29], "600 K": [0.19, 0.35, 3.2, 29], "900 K": [1.2, 1.1, 3.0, 27]}, "third": {"300 K": [0.032, 0.32, 3.2, 27], "600 K": [0.15, 0.34, 3.0, 25], "900 K": [0.95, 0.9, 2.7, 22]}}, "undoped_seebeck_coefficient_microvolt_per_K": {"300 K": -376, "600 K": -182, "900 K": -114}, "undoped_seebeck_coefficient_with_scattering_by_density_of_states_microvolt_per_K": {"300 K": -534, "600 K": -275, "900 K": -197}, "undoped_seebeck_coefficient_by_axis_microvolt_per_K": {"best conducting": {"300 K": -378, "600 K": -219, "900 K": -140}, "second": {"300 K": -422, "600 K": -180, "900 K": -113}, "third": {"300 K": -316, "600 K": -139, "900 K": -80}}, "undoped_conductivity_over_relaxation_time_1e18_per_ohm_m_s": {"300 K": 0.0024, "600 K": 0.2, "900 K": 1.2}, "undoped_conductivity_over_relaxation_time_by_axis_1e18_per_ohm_m_s": {"best conducting": {"300 K": 0.0026, "600 K": 0.21, "900 K": 1.3}, "second": {"300 K": 0.0025, "600 K": 0.21, "900 K": 1.2}, "third": {"300 K": 0.002, "600 K": 0.17, "900 K": 0.96}}, "undoped_carriers_of_each_sign_per_cm3": {"300 K": 1.4e+16, "600 K": 1.5e+18, "900 K": 1.1e+19}, "fermi_level_below_the_valence_band_top_eV": {"300 K": [-0.08, -0.01, 0.07, 0.24], "600 K": [-0.19, -0.11, 0.02, 0.21], "900 K": [-0.22, -0.19, -0.05, 0.18]}, "conductivity_mass_in_electron_masses": {"300 K": [0.79, 0.8, 0.82, 0.95], "600 K": [0.86, 0.86, 0.88, 1.0], "900 K": [0.96, 0.96, 0.98, 1.1]}, "seebeck_mass_in_electron_masses": {"300 K": [1.1, 1.2, 1.3, 2.2], "600 K": [1.6, 1.6, 1.7, 2.3], "900 K": [1.9, 1.9, 2.0, 2.3]}, "highest_power_factor_over_relaxation_time_1e10_W_per_m_K2_s": {"300 K": 13, "600 K": 41, "900 K": 67}, "doping_at_that_power_factor_per_cm3": {"300 K": 1e+21, "600 K": 1e+21, "900 K": 1e+21}, "seebeck_coefficient_at_that_power_factor_microvolt_per_K": {"300 K": 66, "600 K": 121, "900 K": 161}, "with_a_coefficient_of_at_least_100_microvolt_per_K": {"highest_power_factor_over_relaxation_time_1e10_W_per_m_K2_s": {"300 K": 9.3}, "doping_at_that_power_factor_per_cm3": {"300 K": 3e+20}, "seebeck_coefficient_at_that_power_factor_microvolt_per_K": {"300 K": 102}}, "gap_of_these_bands_eV": 0.33}, "structure": {"cell": {"a": 12.555, "b": 5.648, "c": 5.645, "beta": 115.85}, "sites": [["Cu", "4c", 0.2497, 0, 0.3055], ["Zn", "2a", 0, 0.5293, 0], ["Ge", "2b", 0, 0.964, 0.5], ["Te", "4c", 0.1364, 0.2413, 0.8805], ["S", "4c", 0.1242, 0.7493, 0.378]], "relaxed_in": "r²SCAN", "starting_structure": "a calculated one from the Open Quantum Materials Database"}, "ground_state": {"method": "r²SCAN", "program": "dft", "energy_above_hull_meV_per_atom": 58, "magnetic_order": "none"}, "notes_on_the_results": {"notes": ["The undoped crystal's own electrons and holes change the coefficient by 10 μV/K or more up to 10¹⁹ per cm³ at 600 K and up to 10²⁰ at 900 K, and the second set's often at heavier doping and lower temperature too. Those values, of which some even have their sign reversed, hang on the gap, and on giving electrons and holes the same relaxation time. r²SCAN usually makes a gap too narrow. HSE06 gives these bands a gap of 0.93 eV.", "The bands have a gap of 0.33 eV, against a gap of 0.38 eV without spin–orbit coupling.", "Within 0.3 eV of their top, the valence bands have maxima at Γ (one valley) and at Γ (one valley, 0.28 eV lower).", "The highest power factor is sought among the dopings of 10¹⁷ to 10²¹ per cm³ that give the coefficient the carriers' own sign, and leave the Fermi level within 0.5 eV of the gap. At 300, 600 and 900 K it is still rising at one of those limits. At 300 K its coefficient is under 100 μV/K in size, so the carriers' own conduction of heat would leave a poor thermoelectric."]}, "run_times": {"this_property": ["r²SCAN+SOC single point with band energies, 4 runs (8 atoms, 96 k-points): from 25 s (bands at 61 k-points) to 63 s (bands at 250 k-points) on 16 vCPUs (AMD EPYC), summing to 2.8 min.", "BoltzTraP2, band interpolation and Boltzmann transport (8 atoms, 8 bands, 566 irreducible k-points): 33 s on 4 vCPUs (AMD EPYC).", "BoltzTraP2, band interpolation and search for valleys (8 atoms, 8 bands, 566 irreducible k-points): 32 s on 4 vCPUs (AMD EPYC).", "Together these used 49 vCPU-minutes."]}}